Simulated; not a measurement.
{"formula": "YCuGa3", "space_group": "I4mm", "property": "orbital make-up of the electronic states", "method": {"name": "r²SCAN, with Löwdin's projections of the states", "program": "our DFT code", "known_error": "In our tests on 61 crystals, our DFT code and VASP agreed within 0.05 eV on a centre and 1 point on a share nine times in ten, but another choice of orbitals often changes a share by 10 to 60% of itself, and typically moves a centre by 0.1 eV, or by 0.3 for an early metal's d and 0.7 for a metal's p."}, "notes": ["Our DFT code projects the states on free atoms' orbitals, made orthogonal by Löwdin's method, and our own script averages over energy, so counts and shares are approximate.", "A shell's centre is the mean energy of the middle 80% of its filled states, over all its element's atoms, and its marks are the means around their 10% and 90% points. Its count includes its share of the bonds, so a formally empty shell has one too.", "Energies are from the Fermi level, and states are counted down to −12 eV, or −17 for Y 4d, Ga 4s and Ga 4p. A shell may have gaps between its marks, so its centre is a mean and needn't be a level. Weight in a distant band can pull a mark far out, and the centre too.", "Densities of states are of both spins, and are converged to about 5%, except beside narrow peaks and in dips. Those at the Fermi level are averaged over about 0.1 eV, so beside a steep edge they take in its tail.", "The rest of the states lies in shells that aren't named, such as most elements' outer s, or in no orbital, as between the atoms. Most metals' empty p shells aren't projected on, so their neighbours' counts and shares take in part of that weight.", "The d shell of Y is wide enough to take in part of the neighbours' states, so its weight in the filled states and at the Fermi level can be too high."], "values": {"filled_shells": {"Y 4d": {"electrons_per_atom": 2.1, "centre_eV": -2.52, "lower_mark_eV": -7.0, "upper_mark_eV": -0.4}, "Cu 3d": {"electrons_per_atom": 9.7, "centre_eV": -3.8, "lower_mark_eV": -4.5, "upper_mark_eV": -2.8}, "Ga 4s": {"electrons_per_atom": 1.1, "centre_eV": -6.85, "lower_mark_eV": -10.3, "upper_mark_eV": -2.4}, "Ga 4p": {"electrons_per_atom": 2.3, "centre_eV": -3.62, "lower_mark_eV": -8.4, "upper_mark_eV": -0.9}}, "states_at_the_fermi_level_per_eV_per_atom": 0.24, "mean_states_per_eV_per_atom_in_ranges_from_the_fermi_level": {"−1.5 to 0 eV": 0.36, "−0.3 to 0 eV": 0.28, "0 to 0.3 eV": 0.18, "0 to 1.5 eV": 0.27}, "shares_at_the_fermi_level_percent": {"Ga 4p": 47, "Y 4d": 37, "Ga 4s": 6, "Cu 3d": 5, "the rest": 5}, "states_at_the_fermi_level_per_eV_per_atom_of_its_element": {"Y 4d": 0.43, "Cu 3d": 0.062, "Ga 4s": 0.023, "Ga 4p": 0.18}}, "structure": {"cell": {"a": 4.073, "c": 10.588}, "sites": [["Y", "2a", 0, 0, 0], ["Cu", "2a", 0, 0, 0.374], ["Ga", "2a", 0, 0, 0.5943], ["Ga", "4b", 0, 0.5, 0.2501]], "relaxed_in": "r²SCAN", "starting_structure": "a calculated one from the Alexandria database"}, "ground_state": {"method": "r²SCAN", "program": "our DFT code", "energy_above_hull_meV_per_atom": 0, "magnetic_order": "none"}, "notes_on_the_results": {"notes": ["Within 1.5 eV of the Fermi level the density of states, per eV and atom and averaged over about 0.1 eV, is highest (0.53) at +1.40 eV. Within 1.5 eV of the Fermi level it is lowest (0.14) at +0.25 eV."]}, "run_times": {"this_property": ["Our DFT code, r²SCAN single point with density of states (5 atoms, 9×9×9 k-mesh, 17×17×17 k-mesh for the density of states): 44 s on 4 vCPUs (AMD EPYC)."]}}